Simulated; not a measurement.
{"formula": "Ba3Sc2TaO9", "space_group": "P-3m1", "property": "surface energy and work function", "of": {"face": "(0 0 0 1)", "terminations": ["Ba, with 3 O at 0.08 Å beneath it as cut", "Sc, with BaO3 at 1.22 Å beneath it as cut"]}, "method": {"name": "r²SCAN on a slab", "program": "dft", "known_error": "In our r²SCAN tests on four faces of Fe and Ni, work functions were 0.25 to 1.0 eV too low, and Fe's mean surface energy matched measurement; other magnets' are untested."}, "notes": ["The slab was started in the crystal's magnetic order, and no other was tried at the face.", "The surface stress is rough: in our test on one face of a metal, it went from 0.8 to 1.9 N/m with the mesh and the thickness.", "The cut breaks 20.3 Ba–O (2.91 to 2.95 Å) and 10.1 Sc–O (2.14 Å) bonds per nm², for the two new faces together.", "The slab's two sides differ, so its energy and stress are their means, and any pair of numbers is in the order of the terminations.", "The slab is bare and stoichiometric. A learned potential (PET-OMat) chose its cut and starting positions, from which r²SCAN relaxed it, with its middle held. A reconstruction may have been missed, and no other thickness was tried.", "The values leave out spin–orbit coupling.", "The remaining notes are on the crystal's structure and ground state.", "r²SCAN can give a metal moments that are too large, or that the real one lacks, and can choose the wrong order."], "caution": "The crystal's structure or ground state is in some doubt; see the notes after the results.", "values": {"mean_surface_energy_J_per_m2": 1.57, "work_function_eV": [5.4, 1.51], "mean_tensile_surface_stress_averaged_over_directions_N_per_m": -0.1, "outer_atoms_move_out_from_slab_middle_A": [{"Ba": 0.03}, {"Sc": -0.31}]}, "structure": {"cell": {"a": 5.843, "c": 7.201}, "sites": [["Ba", "1a", 0, 0, 0], ["Ba", "2d", "1/3", "2/3", 0.3292], ["Sc", "2d", "1/3", "2/3", 0.8308], ["Ta", "1b", 0, 0, 0.5], ["O", "3e", 0.5, 0, 0], ["O", "6i", 0.1612, 0.8388, 0.6593]], "relaxed_in": "r²SCAN", "starting_structure": "a calculated one from the Alexandria database", "slab": {"atoms": 30, "thickness_A": 14.4, "surface_cell": {"a": 5.84, "b": 5.84, "gamma": 120.0}}}, "ground_state": {"method": "r²SCAN", "program": "dft", "energy_above_hull_meV_per_atom": 31, "magnetic_order": "ferromagnetic", "kind_of_order_is_decided_in_this_method": false}, "notes_on_the_results": {"notes": ["Another cut of this face gives 1.57 J/m², as the mean of its two sides.", "The remaining notes are on the crystal's structure and ground state.", "The magnetic order is undecided, since the lowest states are too close to rank with confidence.", "The ground state's Fermi level lies about 0.2 eV below a gap of about 3.7 eV, with 1 hole between them for every 15 atoms. The crystal's carriers and moments are those of holes in its anions' p bands. A functional without exact exchange spreads such holes too far, and so can a hybrid on the same symmetric structure. A real crystal would probably trap them, on single anions or in bonds between two, and not be a magnetic metal."]}, "run_times": {"this_property": ["The learned potential PET-OMat, first guess at the structure, which DFT may not use (15 atoms): 9 s on 4 vCPUs (AMD EPYC).", "The learned potential PET-OMat, screening and relaxations of candidate slabs, 3 runs (at most 96 atoms): from 92 s (1 face) to 4.2 min (12 faces) on 16 vCPUs (AMD EPYC), summing to 8.0 min.", "r²SCAN relaxation in a fixed cell, 6 runs (spin-polarised, cell with vacuum): from 2.1 min (30 atoms, 49 k-points, 10 steps) to 27 min (90 atoms, 20 k-points, 11 steps) on 16 vCPUs (Intel Xeon), summing to 62 min.", "r²SCAN single point, 11 runs (spin-polarised): from 24 s (15 atoms, 900 k-points) to 16 min (90 atoms, 40 k-points, cell with vacuum) on 16 vCPUs (Intel Xeon), summing to 53 min.", "Together these used 33 vCPU-hours.", "These runs were for 6 cuts of its faces together."]}}